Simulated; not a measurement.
{"formula": "C14H4Br10", "space_group": "P-1", "property": "band gap", "method": {"name": "HSE06, without phonons or spin–orbit coupling, but for the values that name the coupling", "program": "dft", "known_error": ""}, "notes": ["HSE06's band edges were sought on its k-mesh, at points where the ground state's bands lie at or near their edges, and where its own levels pointed to a narrower gap. So a place that symmetry doesn't fix is usually taken from those bands, and is only rough.", "Coordinates of k are in the reciprocal axes of the conventional cell."], "values": {"band_gap_eV": 3.47, "gap_type": "indirect", "valence_top_at": "zone-boundary point k = (0.5, −0.5, 0)", "conduction_bottom_at": "Γ", "least_direct_gap_eV": 3.59, "least_direct_gap_at": "near k = (0.43, −0.27, 0)", "band_gap_with_spin_orbit_eV": 3.46}, "structure": {"cell": {"a": 7.646, "b": 7.891, "c": 9.04, "alpha": 94.2, "beta": 106.74, "gamma": 111.52}, "sites": [["C", "2i", 0.0525, 0.4332, -0.0017], ["C", "2i", 0.0903, 0.7659, 0.0775], ["C", "2i", 0.1432, 0.8367, 0.2384], ["C", "2i", 0.174, 0.892, 0.9897], ["C", "2i", 0.2673, 0.0229, 0.3083], ["C", "2i", 0.3004, 0.0782, 0.057], ["C", "2i", 0.3459, 0.1447, 0.2168], ["H", "2i", 0.1392, 0.4377, 0.119], ["H", "2i", 0.1569, 0.4813, 0.9344], ["Br", "2i", 0.0403, 0.6749, 0.3655], ["Br", "2i", 0.1161, 0.8088, 0.7733], ["Br", "2i", 0.3224, 0.1102, 0.5228], ["Br", "2i", 0.4063, 0.2431, 0.9334], ["Br", "2i", 0.4922, 0.6032, 0.6908]], "relaxed_in": "r²SCAN+rVV10", "starting_structure": "a measured one from the Crystallography Open Database"}, "ground_state": {"method": "r²SCAN+rVV10", "program": "dft", "energy_above_hull_meV_per_atom": 210, "band_gap_eV": 2.64, "magnetic_order": "none"}, "notes_on_the_results": {"notes": ["The gap with spin–orbit coupling is HSE06's, less the 0.01 eV that the coupling takes from the gap in r²SCAN on this structure."]}, "run_times": {"this_property": ["HSE06 single point with band energies (28 atoms, 3×3×3 k-mesh, bands at 10 k-points): 19 s on 32 vCPUs (AMD EPYC).", "r²SCAN single point, 2 runs (28 atoms): 7 s (3×3×3 k-mesh) and 14 s (100 k-points) on 16 vCPUs (AMD EPYC).", "r²SCAN single point with band energies, 3 runs (28 atoms, 3×3×3 k-mesh): from 6 s (bands at 15 k-points) to 17 s (bands at 107 k-points) on 16 vCPUs (AMD EPYC), summing to 35 s.", "r²SCAN+SOC single point with band energies (28 atoms, 3×3×3 k-mesh, with a search for the band edges over many further k-points): 25 s on 16 vCPUs (Intel Xeon).", "Together these used 32 vCPU-minutes.", "Of these, the runs added for a study of the band edges with spin–orbit coupling (methods run: r²SCAN, r²SCAN+SOC) used 22 vCPU-minutes.", "A calculation may also rest on runs that weren't added for it."]}}